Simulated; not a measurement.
{"formula": "HfNb2Fe9", "space_group": "R-3m", "property": "plasma frequency and Fermi velocity", "method": {"name": "r²SCAN", "program": "The DFT code and BoltzTraP2 26.3.1", "known_error": "In our tests on 28 metals, its plasma frequencies missed the measured ones by 13% in the median and were mostly too high, most of all in the magnets Fe and FeSn, at 1.7 and 2.6 times the measured."}, "notes": ["BoltzTraP2 interpolated the bands from 1030 irreducible k-points. The sums over the Fermi surface are at 300 K, without spin–orbit coupling. The plasma frequency is Drude's, unscreened. All electrons are taken to have one mean free path λ, which isn't calculated. Correlations that make electrons heavier are left out.", "These are the figures of the magnetic order that is given, and can change much with that order.", "The remaining notes are on the crystal's structure and ground state.", "r²SCAN puts the magnetic metals Cr, Fe and Co too low in energy beside many of their compounds, so one that has been made can seem unstable, most of all where that element is among its competing phases.", "r²SCAN can give a metal moments that are too large, or that the real one lacks, and can choose the wrong order."], "values": {"plasma_frequency_eV": 2.62, "rms_fermi_velocity_1e5_m_per_s": 2.41, "resistivity_times_mean_free_path_1e-16_ohm_m2": 18.9, "lowest_plasma_frequency_eV": 2.16, "highest_plasma_frequency_eV": 2.82, "resistivity_times_mean_free_path_along_best_axis_1e-16_ohm_m2": 16.4, "resistivity_times_mean_free_path_along_worst_axis_1e-16_ohm_m2": 27.2, "spin_polarisation_of_current_percent": -1}, "structure": {"cell": {"a": 4.878, "c": 23.625}, "sites": [["Hf", "3a", 0, 0, 0], ["Nb", "6c", 0, 0, 0.1426], ["Fe", "3b", 0, 0, 0.5], ["Fe", "6c", 0, 0, 0.333], ["Fe", "18h", 0.1657, 0.8343, 0.2486]], "relaxed_in": "r²SCAN", "starting_structure": "a calculated one from the Alexandria database"}, "ground_state": {"method": "r²SCAN", "program": "dft", "energy_above_hull_meV_per_atom": 41, "magnetic_order": "ferrimagnetic"}, "notes_on_the_results": {"notes": ["The plasma frequency is 2.82 eV in the ab plane and 2.16 along c, with a root mean square of 2.62.", "The resistivity times λ is 16.4 × 10⁻¹⁶ Ω m² in the ab plane and 27.2 along c, with a harmonic mean of 18.9.", "The mean plasma frequency is 1.84 eV for the majority spin and 1.86 eV for the minority spin, which add in squares. In these sums the two spins have 0.34 and 0.27 states per eV and atom, with root-mean-square velocities of 2.28 and 2.56 × 10⁵ m/s. With one relaxation time, the current's spin polarisation is 1%, in favour of the minority spin."]}, "run_times": {"this_property": ["r²SCAN single point with band energies, 10 runs (12 atoms, 784 k-points, spin-polarised): from 25 s (bands at 198 k-points) to 68 s (bands at 320 k-points) on 16 vCPUs (AMD EPYC), summing to 8.0 min.", "BoltzTraP2, band interpolation and Boltzmann transport, 4 runs (12 atoms, 18 bands): from 5 s (58 irreducible k-points) to 11 s (1,030 irreducible k-points) on 4 vCPUs, summing to 27 s.", "Together these used 2.2 vCPU-hours."]}}